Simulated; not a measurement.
{"formula": "TiCuSn4", "space_group": "P4/mcc", "property": "orbital make-up of the electronic states", "method": {"name": "r²SCAN, with Löwdin's projections of the states", "program": "our DFT code", "known_error": "In our tests on 61 crystals, our DFT code and VASP agreed within 0.05 eV on a centre and 1 point on a share nine times in ten, but another choice of orbitals often changes a share by 10 to 60% of itself, and typically moves a centre by 0.1 eV, or by 0.3 for an early metal's d and 0.7 for a metal's p."}, "notes": ["Our DFT code projects the states on free atoms' orbitals, made orthogonal by Löwdin's method, and our own script averages over energy, so counts and shares are approximate.", "A shell's centre is the mean energy of the middle 80% of its filled states, over all its element's atoms, and its marks are the means around their 10% and 90% points. Its count includes its share of the bonds, so a formally empty shell has one too.", "Energies are from the Fermi level, and states are counted down to −12 eV, or −17 for Ti 3d, Sn 5s and Sn 5p. A shell may have gaps between its marks, so its centre is a mean and needn't be a level. Weight in a distant band can pull a mark far out, and the centre too.", "Densities of states are of both spins, and are converged to about 5%, except beside narrow peaks and in dips. Those at the Fermi level are averaged over about 0.1 eV, so beside a steep edge they take in its tail.", "The rest of the states lies in shells that aren't named, such as most elements' outer s, or in no orbital, as between the atoms. Most metals' empty p shells aren't projected on, so their neighbours' counts and shares take in part of that weight.", "These states are calculated without spin–orbit coupling, which would split Sn 5p.", "The remaining notes are on the crystal's structure and ground state.", "r²SCAN puts grey tin, the reference for Sn, about 0.1 eV per atom too far below white tin, the metal (against the real difference in Mehl et al., arXiv:2010.07168). So a metal's formation energy can be about 0.1 eV too high for each Sn atom, as our fit to measured intermetallics also finds, with a wide scatter. That changes its energy above the hull only where elemental Sn is a competing phase.", "r²SCAN can give a metal moments that are too large, or that the real one lacks, and can choose the wrong order."], "structure": {"cell": {"a": 6.799, "c": 5.516}, "sites": [["Ti", "2a", 0, 0, 0.25], ["Cu", "2c", 0.5, 0.5, 0.25], ["Sn", "8m", 0.1623, 0.3432, 0]], "relaxed_in": "r²SCAN", "starting_structure": "a calculated one from the Alexandria database"}, "values": {"filled_shells": {"Ti 3d": {"electrons_per_atom": 3.0, "centre_eV": -1.49, "lower_mark_eV": -4.6, "upper_mark_eV": -0.3}, "Cu 3d": {"electrons_per_atom": 9.7, "centre_eV": -3.5, "lower_mark_eV": -4.2, "upper_mark_eV": -2.6}, "Sn 5s": {"electrons_per_atom": 1.6, "centre_eV": -6.99, "lower_mark_eV": -10.1, "upper_mark_eV": -2.3}, "Sn 5p": {"electrons_per_atom": 2.6, "centre_eV": -3.26, "lower_mark_eV": -8.2, "upper_mark_eV": -0.7}}, "states_at_the_fermi_level_per_eV_per_atom": 0.46, "mean_states_per_eV_per_atom_in_ranges_from_the_fermi_level": {"−1.5 to 0 eV": 0.57, "−0.3 to 0 eV": 0.52, "0 to 0.3 eV": 0.41, "0 to 1.5 eV": 0.55}, "shares_at_the_fermi_level_percent": {"Sn 5p": 45, "Ti 3d": 33, "Sn 5s": 12, "Cu 3d": 5, "the rest": 5}, "states_at_the_fermi_level_per_eV_per_atom_of_its_element": {"Ti 3d": 0.9, "Cu 3d": 0.13, "Sn 5s": 0.082, "Sn 5p": 0.31}}, "ground_state": {"method": "r²SCAN", "program": "our DFT code", "energy_above_hull_meV_per_atom": 147, "magnetic_order": "ferromagnetic"}, "notes_on_the_results": {"notes": ["Within 1.5 eV of the Fermi level the density of states, per eV and atom and averaged over about 0.1 eV, is highest (0.66) at +1.45 eV. Within 1.5 eV of the Fermi level it is lowest (0.40) at +0.15 eV."]}, "run_times": {"this_property": ["Our DFT code, r²SCAN single point with density of states (12 atoms, 252 k-points, 1,200-point k-mesh for the density of states, spin-polarised): 49 s on 16 vCPUs (AMD EPYC)."]}}